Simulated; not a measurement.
{"pair": "Mn–Hg", "atomic_numbers": [25, 80], "series": ["Short-range repulsion between Mn and another atom", "Short-range repulsion between Hg and another atom"], "about": "The energy of two neutral atoms as they're pushed together, over that of the separate atoms in the same method. It sets how an ion scatters and slows in plasma etching, sputtering and implantation. Each value is that of the lowest electronic state found with the nuclei at rest. A real collision can be too fast to stay in that state, and can eject electrons, and in a solid the neighbours change the last few eV.", "method": "All-electron calculations in PySCF, spin-unrestricted, with scalar relativity (spin-free X2C), Gaussian nuclei, density fitting and no spin–orbit coupling. The basis is Dyall's uncontracted all-electron triple-zeta one, to which we added even-tempered diffuse functions, and d and f functions in its gaps. It has no counterpoise correction. Of the functionals, r²SCAN is the main one, and only ωB97M-V has a term for dispersion.", "search": "At each distance r²SCAN searched the spins and the numbers of filled σ, π, δ and φ orbitals, in the like double-zeta basis, with real orbitals and the symmetry C2v. It moved one electron at a time, tried the neighbouring distances' configurations and orbitals, and tried opposite spins on the two atoms. The other methods ranked up to twelve of its configurations within 2 eV of its lowest, in that basis. Its own lowest few and each of theirs were then run in the triple-zeta basis, where each method gives its lowest. They all start from r²SCAN's orbitals, so they can miss a state that it puts higher or lacks, as where Hartree–Fock would part the two spins further, or slide into another of the same symmetry. No solution's stability was tested, so one may be a saddle point, and too high. For each free atom, up to eight within 2 eV were run in every method. A d-block atom was also run from every high-spin filling of its s and d orbitals, and of their hybrids. Under about 100 eV, Hartree–Fock then made a like search of its own for the pair, and gives the lower of its two results. MP2 and CCSD(T) weren't run on that search's states.", "correlated_methods": "CCSD(T) is unrestricted MP2 in the triple-zeta basis, plus the difference between CCSD(T) and MP2 in the double-zeta one, without its highest empty orbitals. For the pair it's the lowest over the configurations that are lowest in r²SCAN, ωB97M-V or MP2. A run with an amplitude over 0.6 has broken down, and isn't counted, for the pair or for an atom. CCSD(T) also needs the same Hartree–Fock determinant in both bases. So under 100 eV it isn't given where a jump in the difference between their MP2 correlation energies suggests otherwise, as at about 0.2% of points. MP2 and CCSD(T) correlate the outer 19 of the 105 electrons, and are given only at distances where a gap still lies between those and the rest. In MP2 tests of four heavy pairs that freeze shallow shells, that raised the repulsion by up to 4% at 20 to 110 eV, and by up to 16% at a few eV.", "formulas": "ZBL, Kr–C and Molière aren't calculations of this pair. They're the general screened Coulomb formulas that simulators of sputtering and implantation use, with the last two on Firsov's screening length, as in SDTrimSP's manual (Mutzke et al., report IPP 2019-02).", "numerical_checks": "A sample of 89 pairs was searched again, about twice as widely. Atoms with open d shells are the hardest to search, and there is one such atom in 39 of those pairs, and two in 14. Of the sample's 1845 distances, the second search was over 0.05 eV lower at 5 (at worst by 0.08 eV, for Mg–La at 2.2 Å, or 4% of its energy of 2.11 eV), and the first at 4 (at worst by 0.12 eV, for Br–Zr at 2 Å, or 7.1% of its energy of -1.67 eV). At 24 test geometries of 12 pairs, a much finer grid, exact integrals on the same density, and dropping fewer nearly dependent functions each moved r²SCAN's repulsion by at most 0.004 eV, and at most 0.7%.", "lab_check": "This sort of pair hasn't been checked against measurements, which we have only for pairs of noble gases. Pairs of noble gases missed our check against 26 curves of 14 pairs, which were fitted to the scattering of fast beams between 1954 and 1974, and mostly come from one review (Leonas, Sov. Phys. Usp. 15, 266 (1973)). At the middles of those curves, from 0.4 to 78 eV, r²SCAN's closest approach is off by a mean 5.4% (the mark was 5%, the signed mean is +3.7% and the worst 13%), CCSD(T)'s by 5.4% and the ZBL formula's by 9.7%. In its changes between pairs, of a mean 0.61 Å, r²SCAN is off by 21% (the mark was a third), with the right sign in 219 of the 222 over 0.1 Å.", "free_atoms_in_r²SCAN": {"Mn": {"spin": 5, "highest_filled_level_eV": -4.55}, "Hg": {"spin": 0, "highest_filled_level_eV": -7.01}}, "energies_eV": [{"distance_Å": 0.3, "r²SCAN": 10971.5, "LDA": 10948.0, "PBE0": 10965.8, "ωB97M-V": 10970.9, "Hartree–Fock": 10981.8, "MP2": 10978.0, "CCSD(T)": 10978.7, "ZBL": 11818.2, "Kr–C": 10846.6, "Molière": 11656.3}, {"distance_Å": 0.35, "r²SCAN": 7268.9, "LDA": 7249.8, "PBE0": 7264.7, "ωB97M-V": 7268.7, "Hartree–Fock": 7278.8, "MP2": 7273.3, "CCSD(T)": 7274.4, "ZBL": 7890.4, "Kr–C": 7201.5, "Molière": 8112.6}, {"distance_Å": 0.4, "r²SCAN": 4940.9, "LDA": 4926.0, "PBE0": 4937.7, "ωB97M-V": 4940.8, "Hartree–Fock": 4947.0, "ZBL": 5454.1, "Kr–C": 4939.8, "Molière": 5818.8}, {"distance_Å": 0.45, "r²SCAN": 3478.1, "LDA": 3465.8, "PBE0": 3475.8, "ωB97M-V": 3478.5, "Hartree–Fock": 3483.7, "ZBL": 3875.9, "Kr–C": 3478.9, "Molière": 4263.6}, {"distance_Å": 0.5, "r²SCAN": 2517.7, "LDA": 2507.0, "PBE0": 2516.0, "ωB97M-V": 2518.6, "Hartree–Fock": 2523.8, "ZBL": 2817.1, "Kr–C": 2504.2, "Molière": 3173.5}, {"distance_Å": 0.6, "r²SCAN": 1370.7, "LDA": 1362.3, "PBE0": 1369.7, "ωB97M-V": 1371.7, "Hartree–Fock": 1376.5, "ZBL": 1568.3, "Kr–C": 1367.0, "Molière": 1817.6}, {"distance_Å": 0.7, "r²SCAN": 762.9, "LDA": 756.8, "PBE0": 762.4, "ωB97M-V": 764.1, "Hartree–Fock": 767.8, "ZBL": 920.3, "Kr–C": 786.9, "Molière": 1073.6}, {"distance_Å": 0.8, "r²SCAN": 444.5, "LDA": 439.6, "PBE0": 444.3, "ωB97M-V": 445.5, "Hartree–Fock": 449.5, "MP2": 446.6, "CCSD(T)": 447.1, "ZBL": 561.5, "Kr–C": 470.8, "Molière": 648.0}, {"distance_Å": 0.9, "r²SCAN": 271.1, "LDA": 267.0, "PBE0": 271.3, "ωB97M-V": 272.2, "Hartree–Fock": 276.7, "MP2": 273.0, "CCSD(T)": 273.8, "ZBL": 353.4, "Kr–C": 289.7, "Molière": 397.4}, {"distance_Å": 1.0, "r²SCAN": 171.5, "LDA": 168.1, "PBE0": 171.8, "ωB97M-V": 172.6, "Hartree–Fock": 177.6, "MP2": 173.1, "CCSD(T)": 174.2, "ZBL": 228.2, "Kr–C": 182.0, "Molière": 246.8}, {"distance_Å": 1.1, "r²SCAN": 112.0, "LDA": 108.8, "PBE0": 112.4, "ωB97M-V": 113.1, "Hartree–Fock": 118.5, "MP2": 113.2, "CCSD(T)": 114.5, "ZBL": 150.6, "Kr–C": 116.1, "Molière": 154.8}, {"distance_Å": 1.2, "r²SCAN": 75.28, "LDA": 72.02, "PBE0": 75.87, "ωB97M-V": 76.44, "Hartree–Fock": 82.11, "MP2": 76.29, "CCSD(T)": 77.87, "ZBL": 101.5, "Kr–C": 74.97, "Molière": 97.94}, {"distance_Å": 1.3, "r²SCAN": 50.52, "LDA": 48.0, "PBE0": 51.45, "ωB97M-V": 52.11, "Hartree–Fock": 56.85, "MP2": 52.36, "CCSD(T)": 53.19, "ZBL": 69.58, "Kr–C": 48.86, "Molière": 62.38}, {"distance_Å": 1.4, "r²SCAN": 34.36, "LDA": 32.35, "PBE0": 35.29, "ωB97M-V": 35.88, "Hartree–Fock": 39.14, "MP2": 36.29, "CCSD(T)": 36.79, "ZBL": 48.52, "Kr–C": 32.08, "Molière": 39.97}, {"distance_Å": 1.5, "r²SCAN": 23.65, "LDA": 21.68, "PBE0": 24.39, "ωB97M-V": 24.91, "Hartree–Fock": 26.84, "MP2": 25.01, "CCSD(T)": 25.43, "ZBL": 34.34, "Kr–C": 21.2, "Molière": 25.75}, {"distance_Å": 1.6, "r²SCAN": 15.82, "LDA": 14.42, "PBE0": 16.62, "ωB97M-V": 17.03, "Hartree–Fock": 18.59, "MP2": 17.18, "CCSD(T)": 17.45, "ZBL": 24.64, "Kr–C": 14.07, "Molière": 16.66}, {"distance_Å": 1.8, "r²SCAN": 7.019, "LDA": 6.031, "PBE0": 7.707, "ωB97M-V": 7.979, "Hartree–Fock": 9.18, "MP2": 8.145, "CCSD(T)": 8.255, "ZBL": 13.15, "Kr–C": 6.283, "Molière": 7.05}, {"distance_Å": 2.0, "r²SCAN": 3.093, "LDA": 2.269, "PBE0": 3.562, "ωB97M-V": 3.772, "Hartree–Fock": 4.739, "MP2": 3.805, "CCSD(T)": 3.94, "ZBL": 7.299, "Kr–C": 2.842, "Molière": 3.021}, {"distance_Å": 2.2, "r²SCAN": 1.275, "LDA": 0.634, "PBE0": 1.611, "ωB97M-V": 1.781, "Hartree–Fock": 2.638, "MP2": 1.727, "CCSD(T)": 1.864, "ZBL": 4.175, "Kr–C": 1.299, "Molière": 1.308}, {"distance_Å": 2.4, "r²SCAN": 0.443, "LDA": -0.043, "PBE0": 0.681, "ωB97M-V": 0.824, "Hartree–Fock": 1.526, "MP2": 0.746, "CCSD(T)": 0.866, "ZBL": 2.444, "Kr–C": 0.599, "Molière": 0.571}, {"distance_Å": 2.6, "r²SCAN": 0.076, "LDA": -0.292, "PBE0": 0.24, "ωB97M-V": 0.358, "Hartree–Fock": 0.895, "MP2": 0.297, "CCSD(T)": 0.388, "ZBL": 1.456, "Kr–C": 0.278, "Molière": 0.251}, {"distance_Å": 2.8, "r²SCAN": -0.074, "LDA": -0.355, "PBE0": 0.038, "ωB97M-V": 0.131, "Hartree–Fock": 0.558, "MP2": 0.208, "CCSD(T)": 0.166, "ZBL": 0.878, "Kr–C": 0.13, "Molière": 0.111}], "closest_approach": {"about": "The turning point of a head-on collision with that energy in the centre-of-mass frame, by interpolating each method's energies.", "values": [{"energy_eV": 1, "distance_Å": {"r²SCAN": 2.25, "LDA": 2.137, "PBE0": 2.314, "ωB97M-V": 2.351, "Hartree–Fock": 2.557, "MP2": 2.332, "CCSD(T)": 2.363, "ZBL": 2.748, "Kr–C": 2.267, "Molière": 2.265}, "formulas'_errors_in_%_of_r²SCAN's_distance": {"ZBL": 22.1, "Kr–C": 0.8, "Molière": 0.6}, "of_the_methods_but_Hartree–Fock": {"spread_in_%_of_r²SCAN's_distance": 10.0, "against_ZBL": "all stop the atoms closer together"}}, {"energy_eV": 3, "distance_Å": {"r²SCAN": 2.007, "LDA": 1.946, "PBE0": 2.044, "ωB97M-V": 2.061, "Hartree–Fock": 2.155, "MP2": 2.061, "CCSD(T)": 2.073, "ZBL": 2.323, "Kr–C": 1.986, "Molière": 2.002}, "formulas'_errors_in_%_of_r²SCAN's_distance": {"ZBL": 15.7, "Kr–C": -1.0, "Molière": -0.3}, "of_the_methods_but_Hartree–Fock": {"spread_in_%_of_r²SCAN's_distance": 6.3, "against_ZBL": "all stop the atoms closer together"}}, {"energy_eV": 10, "distance_Å": {"r²SCAN": 1.713, "LDA": 1.686, "PBE0": 1.732, "ωB97M-V": 1.74, "Hartree–Fock": 1.775, "MP2": 1.745, "CCSD(T)": 1.748, "ZBL": 1.892, "Kr–C": 1.684, "Molière": 1.718}, "formulas'_errors_in_%_of_r²SCAN's_distance": {"ZBL": 10.4, "Kr–C": -1.7, "Molière": 0.3}, "of_the_methods_but_Hartree–Fock": {"spread_in_%_of_r²SCAN's_distance": 3.7, "against_ZBL": "all stop the atoms closer together"}}, {"energy_eV": 30, "distance_Å": {"r²SCAN": 1.436, "LDA": 1.419, "PBE0": 1.444, "ωB97M-V": 1.449, "Hartree–Fock": 1.47, "MP2": 1.451, "CCSD(T)": 1.455, "ZBL": 1.54, "Kr–C": 1.416, "Molière": 1.465}, "formulas'_errors_in_%_of_r²SCAN's_distance": {"ZBL": 7.2, "Kr–C": -1.4, "Molière": 2.0}, "of_the_methods_but_Hartree–Fock": {"spread_in_%_of_r²SCAN's_distance": 2.5, "against_ZBL": "all stop the atoms closer together"}}, {"energy_eV": 100, "distance_Å": {"r²SCAN": 1.128, "LDA": 1.12, "PBE0": 1.129, "ωB97M-V": 1.131, "Hartree–Fock": 1.146, "MP2": 1.131, "CCSD(T)": 1.135, "ZBL": 1.204, "Kr–C": 1.134, "Molière": 1.195}, "formulas'_errors_in_%_of_r²SCAN's_distance": {"ZBL": 6.7, "Kr–C": 0.5, "Molière": 6.0}, "of_the_methods_but_Hartree–Fock": {"spread_in_%_of_r²SCAN's_distance": 1.3, "against_ZBL": "all stop the atoms closer together"}}, {"energy_eV": 300, "distance_Å": {"r²SCAN": 0.879, "LDA": 0.876, "PBE0": 0.879, "ωB97M-V": 0.88, "Hartree–Fock": 0.883, "MP2": 0.88, "CCSD(T)": 0.881, "ZBL": 0.937, "Kr–C": 0.893, "Molière": 0.959}, "formulas'_errors_in_%_of_r²SCAN's_distance": {"ZBL": 6.6, "Kr–C": 1.6, "Molière": 9.1}, "of_the_methods_but_Hartree–Fock": {"spread_in_%_of_r²SCAN's_distance": 0.6, "against_ZBL": "all stop the atoms closer together"}}, {"energy_eV": 1000, "distance_Å": {"r²SCAN": 0.653, "LDA": 0.652, "PBE0": 0.653, "ωB97M-V": 0.653, "Hartree–Fock": 0.654, "ZBL": 0.684, "Kr–C": 0.656, "Molière": 0.714}, "formulas'_errors_in_%_of_r²SCAN's_distance": {"ZBL": 4.7, "Kr–C": 0.4, "Molière": 9.3}, "of_the_methods_but_Hartree–Fock": {"spread_in_%_of_r²SCAN's_distance": 0.2, "against_ZBL": "all stop the atoms closer together"}}, {"energy_eV": 3000, "distance_Å": {"r²SCAN": 0.4725, "LDA": 0.4719, "PBE0": 0.4724, "ωB97M-V": 0.4726, "Hartree–Fock": 0.4728, "ZBL": 0.4899, "Kr–C": 0.4722, "Molière": 0.51}, "formulas'_errors_in_%_of_r²SCAN's_distance": {"ZBL": 3.7, "Kr–C": -0.1, "Molière": 7.9}, "of_the_methods_but_Hartree–Fock": {"spread_in_%_of_r²SCAN's_distance": 0.1, "against_ZBL": "all stop the atoms closer together"}}]}, "momentum_transfer_cross_section": {"about": "The classical scattering integral of 1 − cos θ over the impact area, at that energy in the centre-of-mass frame, by our own quadrature. A calculated curve counts only where it's positive, so the pair's attraction is left out. The nuclear stopping is the energy that the moving atom loses to one at rest, integrated over the impact area, and so is that area times half its loss in a head-on collision. It's for the elements' mean masses, and leaves out electronic stopping.", "values": [{"energy_eV": 100, "area_Å²": {"r²SCAN": 4.66, "LDA": 4.59, "PBE0": 4.68, "ωB97M-V": 4.7, "MP2": 4.7, "CCSD(T)": 4.74, "ZBL": 5.27, "Kr–C": 4.62, "Molière": 5.07}, "formulas'_errors_in_%_of_r²SCAN's_area": {"ZBL": 13.0, "Kr–C": -0.8, "Molière": 8.7}, "nuclear_stopping": {"Mn on Hg": {"energy_in_the_laboratory_eV": 127, "eV_Å²": {"r²SCAN": 201.0, "ZBL": 227.0}}, "Hg on Mn": {"energy_in_the_laboratory_eV": 465, "eV_Å²": {"r²SCAN": 732.0, "ZBL": 828.0}}}}, {"energy_eV": 300, "area_Å²": {"r²SCAN": 2.87, "LDA": 2.85, "PBE0": 2.87, "ωB97M-V": 2.88, "MP2": 2.88, "CCSD(T)": 2.89, "ZBL": 3.26, "Kr–C": 2.95, "Molière": 3.35}, "formulas'_errors_in_%_of_r²SCAN's_area": {"ZBL": 13.5, "Kr–C": 2.6, "Molière": 16.7}, "nuclear_stopping": {"Mn on Hg": {"energy_in_the_laboratory_eV": 382, "eV_Å²": {"r²SCAN": 371.0, "ZBL": 421.0}}, "Hg on Mn": {"energy_in_the_laboratory_eV": 1395, "eV_Å²": {"r²SCAN": 1350.0, "ZBL": 1540.0}}}}, {"energy_eV": 1000, "area_Å²": {"r²SCAN": 1.61, "LDA": 1.61, "PBE0": 1.61, "ωB97M-V": 1.61, "ZBL": 1.8, "Kr–C": 1.65, "Molière": 1.94}, "formulas'_errors_in_%_of_r²SCAN's_area": {"ZBL": 11.6, "Kr–C": 2.4, "Molière": 20.6}, "nuclear_stopping": {"Mn on Hg": {"energy_in_the_laboratory_eV": 1274, "eV_Å²": {"r²SCAN": 693.0, "ZBL": 773.0}}, "Hg on Mn": {"energy_in_the_laboratory_eV": 4651, "eV_Å²": {"r²SCAN": 2530.0, "ZBL": 2820.0}}}}, {"energy_eV": 3000, "area_Å²": {"r²SCAN": 0.89, "LDA": 0.887, "PBE0": 0.889, "ωB97M-V": 0.89, "ZBL": 0.961, "Kr–C": 0.889, "Molière": 1.05}, "formulas'_errors_in_%_of_r²SCAN's_area": {"ZBL": 8.0, "Kr–C": 0.0, "Molière": 18.2}, "nuclear_stopping": {"Mn on Hg": {"energy_in_the_laboratory_eV": 3822, "eV_Å²": {"r²SCAN": 1150.0, "ZBL": 1240.0}}, "Hg on Mn": {"energy_in_the_laboratory_eV": 13954, "eV_Å²": {"r²SCAN": 4190.0, "ZBL": 4530.0}}}}]}, "electronic_states": {"about": "In r²SCAN. The screening is the energy as a share of the bare nuclei's repulsion. The spin is the excess of electrons with one spin over those with the other, or 2S. Where S² is well over S(S + 1), the determinant mixes several spin states, and its spin needn't be the true ground state's. Other methods' spins are given where their lowest configuration's differs. A dipole is positive if the second atom's end is. The next configuration's energy is over the lowest's, and is given only where one that was run lies within 1 eV. It has to differ in its numbers of σ, π, δ or φ electrons, or of doubly filled orbitals.", "values": [{"distance_Å": 0.3, "screening": 0.114, "electrons": "36 σ, 45 π, 20 δ, 4 φ", "spin": 1, "S²": 0.75, "highest_filled_level_eV": -1.69, "dipole_D": -2.02, "next_configuration_eV": 0.03, "starts_tried": 7}, {"distance_Å": 0.35, "screening": 0.0883, "electrons": "37 σ, 44 π, 20 δ, 4 φ", "spin": 1, "S²": 0.75, "highest_filled_level_eV": -3.21, "dipole_D": 1.81, "starts_tried": 6}, {"distance_Å": 0.4, "screening": 0.0686, "electrons": "37 σ, 44 π, 20 δ, 4 φ", "spin": 1, "S²": 0.76, "highest_filled_level_eV": -4.67, "dipole_D": 2.72, "starts_tried": 7}, {"distance_Å": 0.45, "screening": 0.0543, "electrons": "37 σ, 44 π, 20 δ, 4 φ", "spin": 1, "S²": 0.76, "highest_filled_level_eV": -4.79, "dipole_D": 3.05, "starts_tried": 7}, {"distance_Å": 0.5, "screening": 0.0437, "electrons": "37 σ, 44 π, 20 δ, 4 φ", "spin": 1, "S²": 0.76, "highest_filled_level_eV": -4.88, "dipole_D": 2.15, "starts_tried": 9}, {"distance_Å": 0.6, "screening": 0.0286, "electrons": "39 σ, 42 π, 20 δ, 4 φ", "spin": 3, "S²": 3.76, "highest_filled_level_eV": -4.52, "dipole_D": -0.37, "spin_in_other_methods": {"LDA": 1, "PBE0": 1, "ωB97M-V": 1}, "next_configuration_eV": 0.02, "starts_tried": 13}, {"distance_Å": 0.7, "screening": 0.0185, "electrons": "39 σ, 42 π, 20 δ, 4 φ", "spin": 3, "S²": 3.76, "highest_filled_level_eV": -4.05, "dipole_D": 0.86, "spin_in_other_methods": {"LDA": 1, "PBE0": 1, "ωB97M-V": 1}, "next_configuration_eV": 0.07, "starts_tried": 12}, {"distance_Å": 0.8, "screening": 0.0123, "electrons": "39 σ, 42 π, 20 δ, 4 φ", "spin": 3, "S²": 3.76, "highest_filled_level_eV": -3.96, "dipole_D": 1.34, "spin_in_other_methods": {"LDA": 1, "PBE0": 1, "ωB97M-V": 1, "MP2": 1, "CCSD(T)": 1}, "next_configuration_eV": 0.02, "starts_tried": 15}, {"distance_Å": 0.9, "screening": 0.00847, "electrons": "39 σ, 42 π, 20 δ, 4 φ", "spin": 3, "S²": 3.76, "highest_filled_level_eV": -4.03, "dipole_D": 1.68, "spin_in_other_methods": {"LDA": 1, "ωB97M-V": 1}, "next_configuration_eV": 0.11, "starts_tried": 16}, {"distance_Å": 1.0, "screening": 0.00596, "electrons": "39 σ, 42 π, 20 δ, 4 φ", "spin": 3, "S²": 3.76, "highest_filled_level_eV": -4.25, "dipole_D": 1.72, "next_configuration_eV": 0.42, "starts_tried": 16}, {"distance_Å": 1.1, "screening": 0.00428, "electrons": "39 σ, 42 π, 20 δ, 4 φ", "spin": 3, "S²": 3.76, "highest_filled_level_eV": -4.62, "dipole_D": 1.28, "next_configuration_eV": 0.61, "starts_tried": 15}, {"distance_Å": 1.2, "screening": 0.00314, "electrons": "39 σ, 42 π, 20 δ, 4 φ", "spin": 3, "S²": 3.76, "highest_filled_level_eV": -4.6, "dipole_D": -0.49, "spin_in_other_methods": {"Hartree–Fock": 5}, "next_configuration_eV": 0.11, "starts_tried": 22}, {"distance_Å": 1.3, "screening": 0.00228, "electrons": "39 σ, 43 π, 19 δ, 4 φ", "spin": 5, "S²": 8.76, "highest_filled_level_eV": -4.16, "dipole_D": 0.01, "spin_in_other_methods": {"LDA": 3}, "next_configuration_eV": 0.6, "starts_tried": 28}, {"distance_Å": 1.4, "screening": 0.00167, "electrons": "39 σ, 43 π, 19 δ, 4 φ", "spin": 5, "S²": 8.76, "highest_filled_level_eV": -3.71, "dipole_D": -0.39, "spin_in_other_methods": {"LDA": 3, "Hartree–Fock": 7}, "next_configuration_eV": 0.17, "starts_tried": 24}, {"distance_Å": 1.5, "screening": 0.00123, "electrons": "40 σ, 43 π, 18 δ, 4 φ", "spin": 7, "S²": 15.76, "highest_filled_level_eV": -3.96, "dipole_D": 0.1, "spin_in_other_methods": {"LDA": 3, "ωB97M-V": 3}, "next_configuration_eV": 0.03, "starts_tried": 23}, {"distance_Å": 1.6, "screening": 0.000879, "electrons": "40 σ, 43 π, 18 δ, 4 φ", "spin": 5, "S²": 9.25, "highest_filled_level_eV": -3.55, "dipole_D": -0.64, "spin_in_other_methods": {"LDA": 3, "Hartree–Fock": 7, "MP2": 7}, "next_configuration_eV": 0.16, "starts_tried": 23}, {"distance_Å": 1.8, "screening": 0.000439, "electrons": "40 σ, 43 π, 18 δ, 4 φ", "spin": 5, "S²": 9.11, "highest_filled_level_eV": -3.36, "dipole_D": -0.64, "spin_in_other_methods": {"Hartree–Fock": 7}, "next_configuration_eV": 0.15, "starts_tried": 21}, {"distance_Å": 2.0, "screening": 0.000215, "electrons": "40 σ, 43 π, 18 δ, 4 φ", "spin": 5, "S²": 9.08, "highest_filled_level_eV": -3.19, "dipole_D": -0.7, "spin_in_other_methods": {"Hartree–Fock": 7}, "next_configuration_eV": 0.03, "starts_tried": 20}, {"distance_Å": 2.2, "screening": 9.74e-05, "electrons": "41 σ, 42 π, 18 δ, 4 φ", "spin": 5, "S²": 8.78, "highest_filled_level_eV": -3.76, "dipole_D": 1.18, "spin_in_other_methods": {"Hartree–Fock": 7}, "next_configuration_eV": 0.15, "starts_tried": 19}, {"distance_Å": 2.4, "screening": 3.69e-05, "electrons": "41 σ, 42 π, 18 δ, 4 φ", "spin": 5, "S²": 8.78, "highest_filled_level_eV": -3.88, "dipole_D": 1.01, "next_configuration_eV": 0.35, "starts_tried": 19}, {"distance_Å": 2.6, "screening": 6.84e-06, "electrons": "41 σ, 42 π, 18 δ, 4 φ", "spin": 5, "S²": 8.78, "highest_filled_level_eV": -4.01, "dipole_D": 0.77, "next_configuration_eV": 0.57, "starts_tried": 19}, {"distance_Å": 2.8, "screening": -7.15e-06, "electrons": "41 σ, 42 π, 18 δ, 4 φ", "spin": 5, "S²": 8.78, "highest_filled_level_eV": -4.13, "dipole_D": 0.51, "next_configuration_eV": 0.78, "starts_tried": 20}]}, "convergence_with_the_basis": [{"distance_Å": 0.5, "r²SCAN_eV": {"double_zeta": 2562.8, "triple_zeta": 2517.7, "quadruple_zeta": 2513.5}, "triple_over_quadruple_in_%": 0.2}, {"distance_Å": 0.9, "r²SCAN_eV": {"double_zeta": 277.3, "triple_zeta": 271.1, "quadruple_zeta": 269.7}, "triple_over_quadruple_in_%": 0.5}, {"distance_Å": 1.4, "r²SCAN_eV": {"double_zeta": 35.07, "triple_zeta": 34.36, "quadruple_zeta": 34.24}, "triple_over_quadruple_in_%": 0.3}, {"distance_Å": 2.0, "r²SCAN_eV": {"double_zeta": 3.161, "triple_zeta": 3.093, "quadruple_zeta": 3.076}, "triple_over_quadruple_in_%": 0.5}], "against_VASP": {"about": "How close VASP's PAW files can come. These are other runs than those above: r²SCAN without spin and with Fermi smearing of 0.3 eV, for the pair and its atoms, so that both codes treat spin and occupations alike. The values are free energies. VASP had its PBE-made files, a cubic box of 11 Å and the stated cutoff. Its error is against PySCF with all electrons, and includes those of its frozen cores, its overlapping spheres, its cutoff and its box, and that of PySCF's basis. The box's reached 3.5% in tests with Cs, at 3 eV. VASP's error is given as a percentage only where the all-electron repulsion is over 3 eV. A null is a run that didn't converge or finish, as VASP's may not where its spheres overlap far.", "values": [{"distance_Å": 1.0, "all_electrons_eV": 166.9, "VASP_eV": {"Mn and Hg at 400 eV": 108.9, "Mn_pv and Hg at 400 eV": 175.0, "Mn_sv_GW and Hg_sv_GW at 900 eV": 208.1}, "error_in_%": {"Mn and Hg at 400 eV": -34.7, "Mn_pv and Hg at 400 eV": 4.8, "Mn_sv_GW and Hg_sv_GW at 900 eV": 24.7}}, {"distance_Å": 1.1, "all_electrons_eV": 107.5, "VASP_eV": {"Mn and Hg at 400 eV": 70.85, "Mn_pv and Hg at 400 eV": 110.7, "Mn_sv_GW and Hg_sv_GW at 900 eV": 126.8}, "error_in_%": {"Mn and Hg at 400 eV": -34.1, "Mn_pv and Hg at 400 eV": 3.0, "Mn_sv_GW and Hg_sv_GW at 900 eV": 17.9}}, {"distance_Å": 1.2, "all_electrons_eV": 70.4, "VASP_eV": {"Mn and Hg at 400 eV": 47.34, "Mn_pv and Hg at 400 eV": 70.89, "Mn_sv_GW and Hg_sv_GW at 900 eV": 78.77}, "error_in_%": {"Mn and Hg at 400 eV": -32.8, "Mn_pv and Hg at 400 eV": 0.7, "Mn_sv_GW and Hg_sv_GW at 900 eV": 11.9}}, {"distance_Å": 1.3, "all_electrons_eV": 46.37, "VASP_eV": {"Mn and Hg at 400 eV": 32.82, "Mn_pv and Hg at 400 eV": 46.1, "Mn_sv_GW and Hg_sv_GW at 900 eV": 49.6}, "error_in_%": {"Mn and Hg at 400 eV": -29.2, "Mn_pv and Hg at 400 eV": -0.6, "Mn_sv_GW and Hg_sv_GW at 900 eV": 7.0}}, {"distance_Å": 1.4, "all_electrons_eV": 30.49, "VASP_eV": {"Mn and Hg at 400 eV": 23.35, "Mn_pv and Hg at 400 eV": 30.41, "Mn_sv_GW and Hg_sv_GW at 900 eV": 31.56}, "error_in_%": {"Mn and Hg at 400 eV": -23.4, "Mn_pv and Hg at 400 eV": -0.3, "Mn_sv_GW and Hg_sv_GW at 900 eV": 3.5}}, {"distance_Å": 1.5, "all_electrons_eV": 19.88, "VASP_eV": {"Mn and Hg at 400 eV": 16.64, "Mn_pv and Hg at 400 eV": 20.19, "Mn_sv_GW and Hg_sv_GW at 900 eV": 20.22}, "error_in_%": {"Mn and Hg at 400 eV": -16.3, "Mn_pv and Hg at 400 eV": 1.6, "Mn_sv_GW and Hg_sv_GW at 900 eV": 1.7}}, {"distance_Å": 1.6, "all_electrons_eV": 12.76, "VASP_eV": {"Mn and Hg at 400 eV": 11.58, "Mn_pv and Hg at 400 eV": 13.3, "Mn_sv_GW and Hg_sv_GW at 900 eV": 12.92}, "error_in_%": {"Mn and Hg at 400 eV": -9.3, "Mn_pv and Hg at 400 eV": 4.3, "Mn_sv_GW and Hg_sv_GW at 900 eV": 1.3}}, {"distance_Å": 1.8, "all_electrons_eV": 4.808, "VASP_eV": {"Mn and Hg at 400 eV": 4.89, "Mn_pv and Hg at 400 eV": 5.267, "Mn_sv_GW and Hg_sv_GW at 900 eV": 4.888}, "error_in_%": {"Mn and Hg at 400 eV": 1.7, "Mn_pv and Hg at 400 eV": 9.5, "Mn_sv_GW and Hg_sv_GW at 900 eV": 1.7}}, {"distance_Å": 2.0, "all_electrons_eV": 1.352, "VASP_eV": {"Mn and Hg at 400 eV": 1.497, "Mn_pv and Hg at 400 eV": 1.57, "Mn_sv_GW and Hg_sv_GW at 900 eV": 1.395}}, {"distance_Å": 2.2, "all_electrons_eV": -0.052, "VASP_eV": {"Mn and Hg at 400 eV": 0.033, "Mn_pv and Hg at 400 eV": 0.051, "Mn_sv_GW and Hg_sv_GW at 900 eV": -0.025}}]}, "run_times": ["a free atom's levels in PySCF, in r²SCAN and then Hartree–Fock, to choose its frozen core, 2 runs (1 atoms): 7 to 8 s each on 16 vCPUs (AMD EPYC).", "all-electron runs of a free atom in PySCF: a search of its configurations in r²SCAN, and then LDA, PBE0, ωB97M-V, Hartree–Fock, MP2 and CCSD(T), 2 runs (1 atoms): 27 to 48 s each on 16 vCPUs (AMD EPYC, Intel Xeon).", "all-electron runs of the pair at each distance in PySCF: a search of its configurations in r²SCAN, and then LDA, PBE0, ωB97M-V, Hartree–Fock, MP2 and CCSD(T) (2 atoms): 13,034 s on 32 vCPUs (Intel Xeon).", "a search of the pair's configurations, in all-electron Hartree–Fock in PySCF (2 atoms): 8,567 s on 32 vCPUs (Intel Xeon).", "all-electron runs of a free atom in PySCF, from each high-spin filling of its s and d orbitals: r²SCAN, LDA, PBE0, ωB97M-V, Hartree–Fock, MP2 and CCSD(T) (1 atoms): 72 s on 16 vCPUs (AMD EPYC).", "all-electron r²SCAN single points without spin in PySCF, of the pair and its atoms (2 atoms): 258 s on 16 vCPUs (AMD EPYC)."]}